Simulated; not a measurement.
{"formula": "Zr6RhGa2", "space_group": "P-62m", "property": "plasma frequency and Fermi velocity", "method": {"name": "r²SCAN", "program": "The DFT code and BoltzTraP2 26.3.1", "known_error": "In our tests on 28 metals, its plasma frequencies missed the measured ones by 13% in the median and were mostly too high, most of all in the magnets Fe and FeSn, at 1.7 and 2.6 times the measured."}, "notes": ["BoltzTraP2 interpolated the bands from 120 irreducible k-points. The sums over the Fermi surface are at 300 K, without spin–orbit coupling. The plasma frequency is Drude's, unscreened. All electrons are taken to have one mean free path λ, which isn't calculated. Correlations that make electrons heavier are left out."], "values": {"plasma_frequency_eV": 3.76, "rms_fermi_velocity_1e5_m_per_s": 3.11, "resistivity_times_mean_free_path_1e-16_ohm_m2": 12.2, "lowest_plasma_frequency_eV": 2.43, "highest_plasma_frequency_eV": 5.53, "resistivity_times_mean_free_path_along_best_axis_1e-16_ohm_m2": 6.58, "resistivity_times_mean_free_path_along_worst_axis_1e-16_ohm_m2": 21.3}, "structure": {"cell": {"a": 7.906, "c": 3.383}, "sites": [["Zr", "3f", 0.4056, 0, 0], ["Zr", "3g", 0.7402, 0, 0.5], ["Rh", "1a", 0, 0, 0], ["Ga", "2d", "1/3", "2/3", 0.5]], "relaxed_in": "r²SCAN", "starting_structure": "a calculated one from the Alexandria database"}, "ground_state": {"method": "r²SCAN", "program": "dft", "energy_above_hull_meV_per_atom": 12, "magnetic_order": "none"}, "notes_on_the_results": {"notes": ["The plasma frequency is 2.43 eV in the ab plane and 5.53 along c, with a root mean square of 3.76. On their own k-mesh, these sums have 1.14 states per eV and atom at the Fermi level.", "The resistivity times λ is 21.3 × 10⁻¹⁶ Ω m² in the ab plane and 6.58 along c, with a harmonic mean of 12.2."]}, "run_times": {"this_property": ["r²SCAN single point with band energies (9 atoms, 300 k-points, bands at 56 k-points): 28 s on 4 vCPUs (AMD EPYC).", "r²SCAN single point with band energies, 2 runs (9 atoms, 300 k-points): 12 s (bands at 120 k-points) and 21 s (bands at 320 k-points) on 16 vCPUs.", "BoltzTraP2, band interpolation and Boltzmann transport, 2 runs (9 atoms, 9 bands): 4 s (56 irreducible k-points) and 4 s (120 irreducible k-points) on 4 vCPUs (AMD EPYC).", "Together these used 11 vCPU-minutes."]}}